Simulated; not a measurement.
{"guest": "O", "face": "Ni(100)", "about": "O in place of Ni, from the face inwards. That bears on whether it gathers at the face of a growing film of Ni, or is buried in it.", "method": "Plane-wave PAW DFT in VASP 6.6.1, with its usual datasets at 450 eV. rev-vdW-DF2 made the structures, from the proposals of the learned potential PET-MAD. RPBE, BEEF-vdW and r²SCAN+rVV10 are single points on those, with all lengths scaled to each one's own lattice. The face is an ideal one, in a small cell with no other defect, and energies are electronic unless they say otherwise. The slab is Ni63, 10.4 Å thick with its lowest 18 atoms held, in a cell of 0.55 nm² by 24 Å. Its k-mesh is 3×3 for structures and 5×5 for energies, which are extrapolated from a Gaussian smearing of 0.2 eV, and have a dipole correction. The slab is a ferromagnet in every run, and rev-vdW-DF2's nonlocal term has its form for spin. Against rev-vdW-DF2's, lengths are +1.8% in RPBE, +1.2% in BEEF-vdW, -0.6% in r²SCAN+rVV10. The guest is counted from H2O less H2, in the gas, and the atom that it replaces from ferromagnetic solid Ni.", "search": "One Ni atom was replaced in each of 4 of its planes. At each site, PET-MAD relaxed 32 starts up to 1.5 Å off the site, and DFT the lowest one or two that stayed within 2.4 Å of it and left the other atoms on theirs. Any structure in which whole planes of the film had slid was set aside, even if lower, since these values are for the unfaulted film. The guest may be lower between the atoms, on top of the face, or where a neighbour has filled the site, none of which is sought here, and nor is any barrier.", "known_errors": ["Our check against measurements, mostly quoted ones, had only lone atoms in pure metals, with no halogen and only two on a lattice site. It added the interstitials' zero-point energies. For the deepest H's energy against the enthalpy of solution in the bulk, in 14 cases (H), rev-vdW-DF2 was off by a mean 0.11 eV (24% of their mean size), and by 21% in the changes between them, which met our mark. The first figure is 42% in RPBE, 52% in BEEF-vdW and 23% in r²SCAN+rVV10. For the face's state against the deepest, beside the enthalpy of segregation, in 15 cases (C, S, Si and H), rev-vdW-DF2 was off by a mean 0.29 eV (23% of their mean size), and by 56% in the changes between them, which missed our mark. The first figure is 25% in RPBE, 25% in BEEF-vdW and 30% in r²SCAN+rVV10. Those on a lattice site were off by 0.70 eV (50%) and 0.75 eV (79%), against measurements that we had marked beforehand as weak.", "In random samples, the differences between a case's states and tops moved by a mean 0.01 eV (1% of their mean size) and at most 0.10 eV, in 174 cases, with two more k-points each way in rev-vdW-DF2. Lone atoms' formation energies then moved by a mean 0.01 eV (1% of their mean size) and at most 0.14 eV, in 171 cases. The Bader charges' grid wasn't tested.", "Our DFT code, a second code with its own datasets, differed on the energies between states and tops by a mean 0.02 eV (1% of their mean size) and at most 0.14 eV, in 122 cases, and in r²SCAN+rVV10 by a mean 0.02 eV (1% of their mean size) and at most 0.15 eV, in 122 cases. It didn't repeat the formation energies.", "On lattice sites, a larger slab moved those differences in rev-vdW-DF2 by a mean 0.11 eV (13% of their mean size) and at most 0.53 eV, in 18 cases, and the formation energies by a mean 0.09 eV (5% of their mean size) and at most 0.59 eV, in 20 cases.", "Between the atoms, a larger slab moved those differences in rev-vdW-DF2 by a mean 0.08 eV (4% of their mean size) and at most 0.37 eV, in 9 cases, and the formation energies by a mean 0.05 eV (4% of their mean size) and at most 0.20 eV, in 9 cases.", "With three times the starts, on the same potential, 1 of 119 states and 1 of 15 tops were new or over 0.05 eV lower."], "sites": [{"site_under_the_outermost_atoms_Å": 0.0, "the_guest_lies": "beside or over the vacancy, rather than in it", "formation_energy_eV": {"rev-vdW-DF2": 0.15, "RPBE": 0.47, "BEEF-vdW": 0.3, "r²SCAN+rVV10": -0.08, "range": "0.55 eV, 220% of their mean size", "signs": "differ"}, "energy_over_that_at_5.2_Å_eV": {"rev-vdW-DF2": -2.8, "RPBE": -2.83, "BEEF-vdW": -2.73, "r²SCAN+rVV10": -3.08, "range": "0.35 eV, 12% of their mean size", "signs": "agree"}, "in_rev-vdW-DF2": {"move_off_the_site_Å": 2.16, "height_over_the_clean_face's_outermost_atoms_Å": 0.9, "nearest_neighbours_Å": {"Ni": [1.83, 1.85, 1.85]}, "bader_charge_e": -0.86, "largest_move_of_a_film_atom_Å": 0.15, "change_of_the_cell's_moment_μB": -0.7, "it_and_its_neighbours_Å": "O 0.00 0.00 0.90; Ni -1.16 -1.16 0.07; Ni -0.96 1.34 0.06; Ni 1.34 -0.96 0.06"}}, {"site_under_the_outermost_atoms_Å": 1.7, "the_guest_lies": "beside or over the vacancy, rather than in it", "formation_energy_eV": {"rev-vdW-DF2": 0.54, "RPBE": 0.88, "BEEF-vdW": 0.73, "r²SCAN+rVV10": 0.44, "range": "0.44 eV, 68% of their mean size", "signs": "agree"}, "energy_over_that_at_5.2_Å_eV": {"rev-vdW-DF2": -2.4, "RPBE": -2.42, "BEEF-vdW": -2.3, "r²SCAN+rVV10": -2.56, "range": "0.26 eV, 11% of their mean size", "signs": "agree"}, "in_rev-vdW-DF2": {"move_off_the_site_Å": 2.4, "height_over_the_clean_face's_outermost_atoms_Å": 0.71, "nearest_neighbours_Å": {"Ni": [1.9, 1.9, 1.9, 1.9]}, "bader_charge_e": -0.92, "largest_move_of_a_film_atom_Å": 0.05, "change_of_the_cell's_moment_μB": -0.9, "it_and_its_neighbours_Å": "O 0.00 0.00 0.71; Ni -1.24 1.24 -0.01; Ni 1.24 -1.24 -0.01; Ni -1.24 -1.24 -0.01; Ni 1.24 1.24 -0.01"}}, {"site_under_the_outermost_atoms_Å": 3.4, "the_guest_lies": "beside or over the vacancy, rather than in it", "formation_energy_eV": {"rev-vdW-DF2": 2.96, "RPBE": 3.31, "BEEF-vdW": 3.04, "r²SCAN+rVV10": 2.98, "range": "0.35 eV, 11% of their mean size", "signs": "agree"}, "energy_over_that_at_5.2_Å_eV": {"rev-vdW-DF2": 0.01, "RPBE": 0.01, "BEEF-vdW": 0.01, "r²SCAN+rVV10": -0.01, "range": "0.02 eV, of values near zero", "signs": "too near zero to tell"}, "in_rev-vdW-DF2": {"move_off_the_site_Å": 0.84, "height_over_the_clean_face's_outermost_atoms_Å": -3.89, "nearest_neighbours_Å": {"Ni": [1.87, 1.89, 1.89]}, "bader_charge_e": -0.85, "largest_move_of_a_film_atom_Å": 0.07, "change_of_the_cell's_moment_μB": -0.4, "it_and_its_neighbours_Å": "O 0.00 0.00 -3.89; Ni 0.00 -1.81 -3.40; Ni 1.26 -0.51 -5.20; Ni -1.26 -0.51 -5.20"}}, {"site_under_the_outermost_atoms_Å": 5.2, "the_guest_lies": "beside or over the vacancy, rather than in it", "formation_energy_eV": {"rev-vdW-DF2": 2.95, "RPBE": 3.3, "BEEF-vdW": 3.03, "r²SCAN+rVV10": 2.99, "range": "0.35 eV, 11% of their mean size", "signs": "agree"}, "in_rev-vdW-DF2": {"move_off_the_site_Å": 0.85, "height_over_the_clean_face's_outermost_atoms_Å": -4.71, "nearest_neighbours_Å": {"Ni": [1.87, 1.88, 1.88]}, "bader_charge_e": -0.85, "largest_move_of_a_film_atom_Å": 0.05, "change_of_the_cell's_moment_μB": -0.2, "it_and_its_neighbours_Å": "O 0.00 0.00 -4.71; Ni 0.00 -1.80 -5.22; Ni 1.27 -0.52 -3.43; Ni -1.27 -0.51 -3.42"}}], "run_times": ["rev-vdW-DF2 single points on a crystal at several volumes in VASP (1 atoms): 356 s on 16 vCPUs (AMD EPYC).", "RPBE single points on a crystal at several volumes in VASP (1 atoms): 41 s on 16 vCPUs (AMD EPYC).", "BEEF-vdW single points on a crystal at several volumes in VASP (1 atoms): 380 s on 16 vCPUs (AMD EPYC).", "r²SCAN+rVV10 single points on a crystal at several volumes in VASP (1 atoms): 106 s on 16 vCPUs (AMD EPYC).", "a search with the learned potential PET-MAD, 5 runs (63 atoms): 55 to 98 s each on 16 vCPUs (AMD EPYC, Intel Xeon).", "rev-vdW-DF2 relaxation of a slab in VASP, with the learned potential PET-MAD choosing the steps, 8 runs (63 atoms): 2,637 to 7,757 s each on 16 vCPUs (AMD EPYC, Intel Xeon).", "rev-vdW-DF2 single point on a slab in VASP, with Bader's charges by critic2, 7 runs (63 atoms): 2,647 to 6,175 s each on 16 vCPUs (AMD EPYC).", "RPBE, BEEF-vdW and r²SCAN+rVV10 single points on a slab in VASP, 5 runs (63 atoms): 11,684 to 18,081 s each on 16 vCPUs (AMD EPYC, Intel Xeon).", "rev-vdW-DF2 relaxation of a molecule, and its single points in four functionals, in VASP, 2 runs (2 to 3 atoms): 132 to 209 s each on 16 vCPUs (AMD EPYC)."]}